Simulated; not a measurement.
{"series": "insertion in a surface bond, as the reaction changes (crystal: Si; face: (001)-2×1; cover of the other sites: H; at a surface Ge atom next to Ge)", "what_changes": "the reaction", "about": "These values are gathered from the members' own records, and the series may have further members that aren't given here. A pair of members is compared in the methods that have both. The methods disagree on it if two put it in opposite orders, each by more than any stated margin, and it's otherwise too close to tell if one is within that margin. Signs are counted likewise. A percentage is null where the mean size is within the margin. Agreement between methods doesn't show that they're right.", "quantities": [{"quantity": "the barrier from the lowest earlier minimum on the surface to the saddle, in eV", "methods_and_checks": [{"for": ["GeH₂(g) + H* → GeH₃*", "SiHCl(g) + H* → SiH₂Cl*", "SiHSiH₃(g) + H* → SiH₂(SiH₃)*", "SiH₂(g) + H* → SiH₃*"], "about": "Plane-wave PAW DFT on slabs in the DFT code, with no zero-point terms. A learned potential proposed the structures, r²SCAN+rVV10 converged them, and any other method is a single point on those. This sort of step hasn't been checked against measurements. Where 17 of our saddles' energies from the gas were set against experiments, mostly for small molecules on silicon and metals, r²SCAN+rVV10 was off by 0.38 eV on average (70% of their mean size), and too low in 16. On the same structures the error was 0.30 eV (55%) in rev-vdW-DF2, 0.28 eV (51%) in RPBE. RPBE has no dispersion term, so can put a state that dispersion binds, as it does a large adsorbed molecule, far too high. The methods' agreement is therefore also counted without it. A value “on a cluster” is a hybrid's on the slab, corrected to the named method on a cluster that is cut from it, and so isn't independent of that hybrid's."}, {"for": ["SiCl₂(g) + H* → SiHCl₂*"], "about": "Plane-wave PAW DFT on slabs in the DFT code, with no zero-point terms. A learned potential proposed the structures, r²SCAN+rVV10 converged them, and any other method is a single point on those. This sort of step hasn't been checked against measurements. Where 17 of our saddles' energies from the gas were set against experiments, mostly for small molecules on silicon and metals, r²SCAN+rVV10 was off by 0.38 eV on average (70% of their mean size), and too low in 16. On the same structures the error was 0.30 eV (55%) in rev-vdW-DF2, 0.28 eV (51%) in RPBE. RPBE has no dispersion term, so can put a state that dispersion binds, as it does a large adsorbed molecule, far too high. The methods' agreement is therefore also counted without it."}], "members": [{"member": "GeH₂(g) + H* → GeH₃*", "r²SCAN+rVV10": 0.11, "CCSD(T) on a cluster": 0.26, "HSE06-D3(BJ)": 0.19, "rev-vdW-DF2": 0.11, "RPBE": -0.06, "ωB97M-V": 0.31}, {"member": "SiCl₂(g) + H* → SiHCl₂*", "r²SCAN+rVV10": 0.58, "HSE06-D3(BJ)": 0.59, "rev-vdW-DF2": 0.64, "RPBE": 0.54, "ωB97M-V": 0.78}, {"member": "SiHCl(g) + H* → SiH₂Cl*", "note": "Its own record lists a doubt.", "r²SCAN+rVV10": 0.15, "CCSD(T) on a cluster": 0.25, "HSE06-D3(BJ)": 0.23, "rev-vdW-DF2": 0.17, "RPBE": 0.13, "ωB97M-V": 0.38}, {"member": "SiHSiH₃(g) + H* → SiH₂(SiH₃)*", "note": "A path with no barrier was found."}, {"member": "SiH₂(g) + H* → SiH₃*", "note": "A path with no barrier was found."}], "agreement": {"margin": 0.03, "all methods but CCSD(T) on a cluster and RPBE": {"on_each_member's_sign": {"agree": 3, "disagree": 0}, "on_each_pair's_order": {"agree": 3, "disagree": 0}}, "all methods": {"on_each_member's_sign": {"agree": 2, "disagree": 1}, "on_each_pair's_order": {"agree": 2, "disagree": 0, "too_close_to_tell": 1}}, "HSE06-D3(BJ) against r²SCAN+rVV10": {"on_each_member's_sign": {"agree": 3, "disagree": 0}, "on_each_pair's_order": {"agree": 3, "disagree": 0}, "mean_difference": 0.0567, "mean_absolute_difference_as_percent_of_the_mean_size": 20.2, "mean_absolute_difference_in_changes_between_members_as_percent_of_their_mean_size": 14.9}, "rev-vdW-DF2 against r²SCAN+rVV10": {"on_each_member's_sign": {"agree": 3, "disagree": 0}, "on_each_pair's_order": {"agree": 3, "disagree": 0}, "mean_difference": 0.0267, "mean_absolute_difference_as_percent_of_the_mean_size": 9.5, "mean_absolute_difference_in_changes_between_members_as_percent_of_their_mean_size": 12.8}, "ωB97M-V against r²SCAN+rVV10": {"on_each_member's_sign": {"agree": 3, "disagree": 0}, "on_each_pair's_order": {"agree": 3, "disagree": 0}, "mean_difference": 0.21, "mean_absolute_difference_as_percent_of_the_mean_size": 75.0, "mean_absolute_difference_in_changes_between_members_as_percent_of_their_mean_size": 6.4}, "RPBE against r²SCAN+rVV10": {"on_each_member's_sign": {"agree": 2, "disagree": 1}, "on_each_pair's_order": {"agree": 3, "disagree": 0}, "mean_difference": -0.0767, "mean_absolute_difference_as_percent_of_the_mean_size": 27.4, "mean_absolute_difference_in_changes_between_members_as_percent_of_their_mean_size": 31.9}, "CCSD(T) on a cluster against r²SCAN+rVV10": {"on_each_member's_sign": {"agree": 2, "disagree": 0}, "on_each_pair's_order": {"agree": 0, "disagree": 0, "too_close_to_tell": 1}, "mean_difference": 0.125, "mean_absolute_difference_as_percent_of_the_mean_size": 96.2, "mean_absolute_difference_in_changes_between_members_as_percent_of_their_mean_size": 125.0}}}, {"quantity": "the largest rise on the whole way from the reactants to the products, any desorption included, in eV", "methods_and_checks": [{"for": ["GeH₂(g) + H* → GeH₃*", "SiHCl(g) + H* → SiH₂Cl*", "SiHSiH₃(g) + H* → SiH₂(SiH₃)*", "SiH₂(g) + H* → SiH₃*"], "about": "Plane-wave PAW DFT on slabs in the DFT code, with no zero-point terms. A learned potential proposed the structures, r²SCAN+rVV10 converged them, and any other method is a single point on those. This sort of step hasn't been checked against measurements. Where 17 of our saddles' energies from the gas were set against experiments, mostly for small molecules on silicon and metals, r²SCAN+rVV10 was off by 0.38 eV on average (70% of their mean size), and too low in 16. On the same structures the error was 0.30 eV (55%) in rev-vdW-DF2, 0.28 eV (51%) in RPBE. RPBE has no dispersion term, so can put a state that dispersion binds, as it does a large adsorbed molecule, far too high. The methods' agreement is therefore also counted without it. A value “on a cluster” is a hybrid's on the slab, corrected to the named method on a cluster that is cut from it, and so isn't independent of that hybrid's."}, {"for": ["SiCl₂(g) + H* → SiHCl₂*"], "about": "Plane-wave PAW DFT on slabs in the DFT code, with no zero-point terms. A learned potential proposed the structures, r²SCAN+rVV10 converged them, and any other method is a single point on those. This sort of step hasn't been checked against measurements. Where 17 of our saddles' energies from the gas were set against experiments, mostly for small molecules on silicon and metals, r²SCAN+rVV10 was off by 0.38 eV on average (70% of their mean size), and too low in 16. On the same structures the error was 0.30 eV (55%) in rev-vdW-DF2, 0.28 eV (51%) in RPBE. RPBE has no dispersion term, so can put a state that dispersion binds, as it does a large adsorbed molecule, far too high. The methods' agreement is therefore also counted without it."}], "members": [{"member": "GeH₂(g) + H* → GeH₃*", "r²SCAN+rVV10": 0.11, "CCSD(T) on a cluster": 0.26, "HSE06-D3(BJ)": 0.19, "rev-vdW-DF2": 0.11, "RPBE": 0.01, "ωB97M-V": 0.31}, {"member": "SiCl₂(g) + H* → SiHCl₂*", "r²SCAN+rVV10": 0.58, "HSE06-D3(BJ)": 0.59, "rev-vdW-DF2": 0.64, "RPBE": 0.75, "ωB97M-V": 0.78}, {"member": "SiHCl(g) + H* → SiH₂Cl*", "note": "Its own record lists a doubt.", "r²SCAN+rVV10": 0.15, "CCSD(T) on a cluster": 0.25, "HSE06-D3(BJ)": 0.23, "rev-vdW-DF2": 0.17, "RPBE": 0.13, "ωB97M-V": 0.38}, {"member": "SiHSiH₃(g) + H* → SiH₂(SiH₃)*", "note": "No saddle was found. Its own record lists a doubt.", "r²SCAN+rVV10": 0.0}, {"member": "SiH₂(g) + H* → SiH₃*", "note": "No saddle was found. Its own record lists a doubt.", "r²SCAN+rVV10": 0.0}], "agreement": {"margin": 0.03, "all methods but CCSD(T) on a cluster and RPBE": {"on_each_member's_sign": {"agree": 3, "disagree": 0}, "on_each_pair's_order": {"agree": 3, "disagree": 0}}, "all methods": {"on_each_member's_sign": {"agree": 2, "disagree": 0, "too_close_to_tell": 1}, "on_each_pair's_order": {"agree": 2, "disagree": 0, "too_close_to_tell": 1}}, "HSE06-D3(BJ) against r²SCAN+rVV10": {"on_each_member's_sign": {"agree": 3, "disagree": 0}, "on_each_pair's_order": {"agree": 3, "disagree": 0}, "mean_difference": 0.0567, "mean_absolute_difference_as_percent_of_the_mean_size": 20.2, "mean_absolute_difference_in_changes_between_members_as_percent_of_their_mean_size": 14.9}, "rev-vdW-DF2 against r²SCAN+rVV10": {"on_each_member's_sign": {"agree": 3, "disagree": 0}, "on_each_pair's_order": {"agree": 3, "disagree": 0}, "mean_difference": 0.0267, "mean_absolute_difference_as_percent_of_the_mean_size": 9.5, "mean_absolute_difference_in_changes_between_members_as_percent_of_their_mean_size": 12.8}, "ωB97M-V against r²SCAN+rVV10": {"on_each_member's_sign": {"agree": 3, "disagree": 0}, "on_each_pair's_order": {"agree": 3, "disagree": 0}, "mean_difference": 0.21, "mean_absolute_difference_as_percent_of_the_mean_size": 75.0, "mean_absolute_difference_in_changes_between_members_as_percent_of_their_mean_size": 6.4}, "RPBE against r²SCAN+rVV10": {"on_each_member's_sign": {"agree": 2, "disagree": 0, "too_close_to_tell": 1}, "on_each_pair's_order": {"agree": 3, "disagree": 0}, "mean_difference": 0.0167, "mean_absolute_difference_as_percent_of_the_mean_size": 34.5, "mean_absolute_difference_in_changes_between_members_as_percent_of_their_mean_size": 57.4}, "CCSD(T) on a cluster against r²SCAN+rVV10": {"on_each_member's_sign": {"agree": 2, "disagree": 0}, "on_each_pair's_order": {"agree": 0, "disagree": 0, "too_close_to_tell": 1}, "mean_difference": 0.125, "mean_absolute_difference_as_percent_of_the_mean_size": 96.2, "mean_absolute_difference_in_changes_between_members_as_percent_of_their_mean_size": 125.0}}}, {"quantity": "the saddle's energy from the gas, in eV", "methods_and_checks": [{"for": ["GeH₂(g) + H* → GeH₃*", "SiHCl(g) + H* → SiH₂Cl*", "SiHSiH₃(g) + H* → SiH₂(SiH₃)*", "SiH₂(g) + H* → SiH₃*"], "about": "Plane-wave PAW DFT on slabs in the DFT code, with no zero-point terms. A learned potential proposed the structures, r²SCAN+rVV10 converged them, and any other method is a single point on those. This sort of step hasn't been checked against measurements. Where 17 of our saddles' energies from the gas were set against experiments, mostly for small molecules on silicon and metals, r²SCAN+rVV10 was off by 0.38 eV on average (70% of their mean size), and too low in 16. On the same structures the error was 0.30 eV (55%) in rev-vdW-DF2, 0.28 eV (51%) in RPBE. RPBE has no dispersion term, so can put a state that dispersion binds, as it does a large adsorbed molecule, far too high. The methods' agreement is therefore also counted without it. A value “on a cluster” is a hybrid's on the slab, corrected to the named method on a cluster that is cut from it, and so isn't independent of that hybrid's."}, {"for": ["SiCl₂(g) + H* → SiHCl₂*"], "about": "Plane-wave PAW DFT on slabs in the DFT code, with no zero-point terms. A learned potential proposed the structures, r²SCAN+rVV10 converged them, and any other method is a single point on those. This sort of step hasn't been checked against measurements. Where 17 of our saddles' energies from the gas were set against experiments, mostly for small molecules on silicon and metals, r²SCAN+rVV10 was off by 0.38 eV on average (70% of their mean size), and too low in 16. On the same structures the error was 0.30 eV (55%) in rev-vdW-DF2, 0.28 eV (51%) in RPBE. RPBE has no dispersion term, so can put a state that dispersion binds, as it does a large adsorbed molecule, far too high. The methods' agreement is therefore also counted without it."}], "members": [{"member": "GeH₂(g) + H* → GeH₃*", "r²SCAN+rVV10": -0.97, "CCSD(T) on a cluster": -0.64, "HSE06-D3(BJ)": -0.95, "rev-vdW-DF2": -0.89, "RPBE": -0.46, "ωB97M-V": -0.57}, {"member": "SiCl₂(g) + H* → SiHCl₂*", "r²SCAN+rVV10": -0.05, "HSE06-D3(BJ)": -0.18, "rev-vdW-DF2": 0.06, "RPBE": 0.75, "ωB97M-V": 0.29}, {"member": "SiHCl(g) + H* → SiH₂Cl*", "note": "Its own record lists a doubt.", "r²SCAN+rVV10": -0.8, "CCSD(T) on a cluster": -0.45, "HSE06-D3(BJ)": -0.8, "rev-vdW-DF2": -0.71, "RPBE": -0.14, "ωB97M-V": -0.33}, {"member": "SiHSiH₃(g) + H* → SiH₂(SiH₃)*", "note": "A path with no barrier was found."}, {"member": "SiH₂(g) + H* → SiH₃*", "note": "A path with no barrier was found."}], "agreement": {"margin": 0.03, "all methods but CCSD(T) on a cluster and RPBE": {"on_each_member's_sign": {"agree": 2, "disagree": 1}, "on_each_pair's_order": {"agree": 3, "disagree": 0}}, "all methods": {"on_each_member's_sign": {"agree": 2, "disagree": 1}, "on_each_pair's_order": {"agree": 3, "disagree": 0}}, "HSE06-D3(BJ) against r²SCAN+rVV10": {"on_each_member's_sign": {"agree": 3, "disagree": 0}, "on_each_pair's_order": {"agree": 3, "disagree": 0}, "mean_difference": -0.0367, "mean_absolute_difference_as_percent_of_the_mean_size": 8.2, "mean_absolute_difference_in_changes_between_members_as_percent_of_their_mean_size": 16.3}, "rev-vdW-DF2 against r²SCAN+rVV10": {"on_each_member's_sign": {"agree": 2, "disagree": 1}, "on_each_pair's_order": {"agree": 3, "disagree": 0}, "mean_difference": 0.0933, "mean_absolute_difference_as_percent_of_the_mean_size": 15.4, "mean_absolute_difference_in_changes_between_members_as_percent_of_their_mean_size": 3.3}, "ωB97M-V against r²SCAN+rVV10": {"on_each_member's_sign": {"agree": 2, "disagree": 1}, "on_each_pair's_order": {"agree": 3, "disagree": 0}, "mean_difference": 0.403, "mean_absolute_difference_as_percent_of_the_mean_size": 66.5, "mean_absolute_difference_in_changes_between_members_as_percent_of_their_mean_size": 14.1}, "RPBE against r²SCAN+rVV10": {"on_each_member's_sign": {"agree": 2, "disagree": 1}, "on_each_pair's_order": {"agree": 3, "disagree": 0}, "mean_difference": 0.657, "mean_absolute_difference_as_percent_of_the_mean_size": 108.2, "mean_absolute_difference_in_changes_between_members_as_percent_of_their_mean_size": 31.5}, "CCSD(T) on a cluster against r²SCAN+rVV10": {"on_each_member's_sign": {"agree": 2, "disagree": 0}, "on_each_pair's_order": {"agree": 1, "disagree": 0}, "mean_difference": 0.34, "mean_absolute_difference_as_percent_of_the_mean_size": 38.4, "mean_absolute_difference_in_changes_between_members_as_percent_of_their_mean_size": 11.8}}}, {"quantity": "the adsorption energy, in eV", "methods_and_checks": [{"for": ["GeH₂(g) + H* → GeH₃*", "SiHCl(g) + H* → SiH₂Cl*"], "about": "Plane-wave PAW DFT on slabs in the DFT code, with no zero-point terms. A learned potential proposed the structures, r²SCAN+rVV10 converged them, and any other method is a single point on those. This sort of step hasn't been checked against measurements. Where 17 of our saddles' energies from the gas were set against experiments, mostly for small molecules on silicon and metals, r²SCAN+rVV10 was off by 0.38 eV on average (70% of their mean size), and too low in 16. On the same structures the error was 0.30 eV (55%) in rev-vdW-DF2, 0.28 eV (51%) in RPBE. RPBE has no dispersion term, so can put a state that dispersion binds, as it does a large adsorbed molecule, far too high. The methods' agreement is therefore also counted without it. A value “on a cluster” is a hybrid's on the slab, corrected to the named method on a cluster that is cut from it, and so isn't independent of that hybrid's."}, {"for": ["SiCl₂(g) + H* → SiHCl₂*"], "about": "Plane-wave PAW DFT on slabs in the DFT code, with no zero-point terms. A learned potential proposed the structures, r²SCAN+rVV10 converged them, and any other method is a single point on those. This sort of step hasn't been checked against measurements. Where 17 of our saddles' energies from the gas were set against experiments, mostly for small molecules on silicon and metals, r²SCAN+rVV10 was off by 0.38 eV on average (70% of their mean size), and too low in 16. On the same structures the error was 0.30 eV (55%) in rev-vdW-DF2, 0.28 eV (51%) in RPBE. RPBE has no dispersion term, so can put a state that dispersion binds, as it does a large adsorbed molecule, far too high. The methods' agreement is therefore also counted without it."}], "members": [{"member": "GeH₂(g) + H* → GeH₃*", "r²SCAN+rVV10": -1.08, "CCSD(T) on a cluster": -0.9, "HSE06-D3(BJ)": -1.14, "rev-vdW-DF2": -0.99, "RPBE": -0.39, "ωB97M-V": -0.88}, {"member": "SiCl₂(g) + H* → SiHCl₂*", "r²SCAN+rVV10": -0.63, "HSE06-D3(BJ)": -0.77, "rev-vdW-DF2": -0.58, "RPBE": 0.21, "ωB97M-V": -0.5}, {"member": "SiHCl(g) + H* → SiH₂Cl*", "note": "Its own record lists a doubt.", "r²SCAN+rVV10": -0.95, "CCSD(T) on a cluster": -0.7, "HSE06-D3(BJ)": -1.04, "rev-vdW-DF2": -0.87, "RPBE": -0.27, "ωB97M-V": -0.71}], "agreement": {"margin": 0.03, "all methods but CCSD(T) on a cluster and RPBE": {"on_each_member's_sign": {"agree": 3, "disagree": 0}, "on_each_pair's_order": {"agree": 3, "disagree": 0}}, "all methods": {"on_each_member's_sign": {"agree": 2, "disagree": 1}, "on_each_pair's_order": {"agree": 3, "disagree": 0}}, "HSE06-D3(BJ) against r²SCAN+rVV10": {"on_each_member's_sign": {"agree": 3, "disagree": 0}, "on_each_pair's_order": {"agree": 3, "disagree": 0}, "mean_difference": -0.0967, "mean_absolute_difference_as_percent_of_the_mean_size": 10.9, "mean_absolute_difference_in_changes_between_members_as_percent_of_their_mean_size": 17.8}, "rev-vdW-DF2 against r²SCAN+rVV10": {"on_each_member's_sign": {"agree": 3, "disagree": 0}, "on_each_pair's_order": {"agree": 3, "disagree": 0}, "mean_difference": 0.0733, "mean_absolute_difference_as_percent_of_the_mean_size": 8.3, "mean_absolute_difference_in_changes_between_members_as_percent_of_their_mean_size": 8.9}, "ωB97M-V against r²SCAN+rVV10": {"on_each_member's_sign": {"agree": 3, "disagree": 0}, "on_each_pair's_order": {"agree": 3, "disagree": 0}, "mean_difference": 0.19, "mean_absolute_difference_as_percent_of_the_mean_size": 21.4, "mean_absolute_difference_in_changes_between_members_as_percent_of_their_mean_size": 24.4}, "RPBE against r²SCAN+rVV10": {"on_each_member's_sign": {"agree": 2, "disagree": 1}, "on_each_pair's_order": {"agree": 3, "disagree": 0}, "mean_difference": 0.737, "mean_absolute_difference_as_percent_of_the_mean_size": 83.1, "mean_absolute_difference_in_changes_between_members_as_percent_of_their_mean_size": 35.6}, "CCSD(T) on a cluster against r²SCAN+rVV10": {"on_each_member's_sign": {"agree": 2, "disagree": 0}, "on_each_pair's_order": {"agree": 1, "disagree": 0}, "mean_difference": 0.215, "mean_absolute_difference_as_percent_of_the_mean_size": 21.2, "mean_absolute_difference_in_changes_between_members_as_percent_of_their_mean_size": 53.8}}}, {"quantity": "the reaction energy, in eV", "methods_and_checks": [{"for": ["GeH₂(g) + H* → GeH₃*", "SiHCl(g) + H* → SiH₂Cl*", "SiHSiH₃(g) + H* → SiH₂(SiH₃)*", "SiH₂(g) + H* → SiH₃*"], "about": "Plane-wave PAW DFT on slabs in the DFT code, with no zero-point terms. A learned potential proposed the structures, r²SCAN+rVV10 converged them, and any other method is a single point on those. This sort of step hasn't been checked against measurements. Where 17 of our saddles' energies from the gas were set against experiments, mostly for small molecules on silicon and metals, r²SCAN+rVV10 was off by 0.38 eV on average (70% of their mean size), and too low in 16. On the same structures the error was 0.30 eV (55%) in rev-vdW-DF2, 0.28 eV (51%) in RPBE. RPBE has no dispersion term, so can put a state that dispersion binds, as it does a large adsorbed molecule, far too high. The methods' agreement is therefore also counted without it. A value “on a cluster” is a hybrid's on the slab, corrected to the named method on a cluster that is cut from it, and so isn't independent of that hybrid's."}, {"for": ["SiCl₂(g) + H* → SiHCl₂*"], "about": "Plane-wave PAW DFT on slabs in the DFT code, with no zero-point terms. A learned potential proposed the structures, r²SCAN+rVV10 converged them, and any other method is a single point on those. This sort of step hasn't been checked against measurements. Where 17 of our saddles' energies from the gas were set against experiments, mostly for small molecules on silicon and metals, r²SCAN+rVV10 was off by 0.38 eV on average (70% of their mean size), and too low in 16. On the same structures the error was 0.30 eV (55%) in rev-vdW-DF2, 0.28 eV (51%) in RPBE. RPBE has no dispersion term, so can put a state that dispersion binds, as it does a large adsorbed molecule, far too high. The methods' agreement is therefore also counted without it."}], "members": [{"member": "GeH₂(g) + H* → GeH₃*", "r²SCAN+rVV10": -2.39, "CCSD(T) on a cluster": -2.23, "HSE06-D3(BJ)": -2.43, "rev-vdW-DF2": -2.12, "RPBE": -1.79, "ωB97M-V": -2.14}, {"member": "SiCl₂(g) + H* → SiHCl₂*", "r²SCAN+rVV10": -2.17, "HSE06-D3(BJ)": -2.31, "rev-vdW-DF2": -1.88, "RPBE": -1.22, "ωB97M-V": -1.99}, {"member": "SiHCl(g) + H* → SiH₂Cl*", "note": "Its own record lists a doubt.", "r²SCAN+rVV10": -2.68, "CCSD(T) on a cluster": -2.52, "HSE06-D3(BJ)": -2.75, "rev-vdW-DF2": -2.39, "RPBE": -1.93, "ωB97M-V": -2.43}, {"member": "SiHSiH₃(g) + H* → SiH₂(SiH₃)*", "note": "Its own record lists a doubt.", "r²SCAN+rVV10": -3.13, "CCSD(T) on a cluster": -3.0, "HSE06-D3(BJ)": -3.25, "rev-vdW-DF2": -2.91, "RPBE": -2.43, "ωB97M-V": -2.93}, {"member": "SiH₂(g) + H* → SiH₃*", "note": "Its own record lists a doubt.", "r²SCAN+rVV10": -3.1, "CCSD(T) on a cluster": -2.88, "HSE06-D3(BJ)": -3.15, "rev-vdW-DF2": -2.88, "RPBE": -2.59, "ωB97M-V": -2.82}], "agreement": {"margin": 0.03, "all methods but CCSD(T) on a cluster and RPBE": {"on_each_member's_sign": {"agree": 5, "disagree": 0}, "on_each_pair's_order": {"agree": 9, "disagree": 0, "too_close_to_tell": 1}}, "all methods": {"on_each_member's_sign": {"agree": 5, "disagree": 0}, "on_each_pair's_order": {"agree": 9, "disagree": 1}}, "HSE06-D3(BJ) against r²SCAN+rVV10": {"on_each_member's_sign": {"agree": 5, "disagree": 0}, "on_each_pair's_order": {"agree": 9, "disagree": 0, "too_close_to_tell": 1}, "mean_difference": -0.084, "mean_absolute_difference_as_percent_of_the_mean_size": 3.1, "mean_absolute_difference_in_changes_between_members_as_percent_of_their_mean_size": 10.3}, "rev-vdW-DF2 against r²SCAN+rVV10": {"on_each_member's_sign": {"agree": 5, "disagree": 0}, "on_each_pair's_order": {"agree": 9, "disagree": 0, "too_close_to_tell": 1}, "mean_difference": 0.258, "mean_absolute_difference_as_percent_of_the_mean_size": 9.6, "mean_absolute_difference_in_changes_between_members_as_percent_of_their_mean_size": 8.0}, "ωB97M-V against r²SCAN+rVV10": {"on_each_member's_sign": {"agree": 5, "disagree": 0}, "on_each_pair's_order": {"agree": 9, "disagree": 0, "too_close_to_tell": 1}, "mean_difference": 0.232, "mean_absolute_difference_as_percent_of_the_mean_size": 8.6, "mean_absolute_difference_in_changes_between_members_as_percent_of_their_mean_size": 9.5}, "RPBE against r²SCAN+rVV10": {"on_each_member's_sign": {"agree": 5, "disagree": 0}, "on_each_pair's_order": {"agree": 9, "disagree": 0, "too_close_to_tell": 1}, "mean_difference": 0.702, "mean_absolute_difference_as_percent_of_the_mean_size": 26.1, "mean_absolute_difference_in_changes_between_members_as_percent_of_their_mean_size": 39.2}, "CCSD(T) on a cluster against r²SCAN+rVV10": {"on_each_member's_sign": {"agree": 4, "disagree": 0}, "on_each_pair's_order": {"agree": 5, "disagree": 0, "too_close_to_tell": 1}, "mean_difference": 0.168, "mean_absolute_difference_as_percent_of_the_mean_size": 5.9, "mean_absolute_difference_in_changes_between_members_as_percent_of_their_mean_size": 10.2}}}]}